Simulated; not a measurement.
{"formula": "BeSe", "space_group": "F-43m", "property": "the band gap in LAK, TASK, mTASK or HLE17, semilocal stand-ins for a hybrid", "method": {"name": "a meta-GGA made for gaps, starting from the crystal as relaxed in r²SCAN", "program": "VASP 6.6.1", "settings": {"functional": "TASK"}, "run_in": "TASK", "in_general": "Each meta-GGA is self-consistent on the ground state's structure and magnetic order, without spin–orbit coupling. In our tests against measured gaps, mean errors for s–p semiconductors and wide-gap insulators were: TASK +0.1 and −0.5 eV, mTASK +0.4 and +0.5, LAK −0.2 and −2.4, HLE17 −0.3 and −1.7, and r²SCAN −0.6 and −2.5. All were low for oxides with empty d shells, and TASK averaged −0.7 in oxides and fluorides. VASP gives the levels, and our own scripts find the band edges. Any check in GPAW calls Libxc through a wrapper of our own for LAK and HLE17, and makes some of its PAW files afresh."}, "values": {"band_gap_in_TASK_in_eV": 3.96, "excess_of_the_least_direct_gap_over_the_band_gap_in_TASK_in_eV": 2.27}, "structure": {"cell": {"a": 5.163}, "sites": [["Be", "4a", 0, 0, 0], ["Se", "4c", 0.25, 0.25, 0.25]], "relaxed_in": "r²SCAN", "starting_structure": "a calculated one from the Materials Project"}, "notes_on_the_results": {"notes": ["Band gap in TASK, by VASP, on the structure that r²SCAN gave: 3.96 eV, indirect, from Γ to X. The least direct gap is 6.24 eV, at Γ.", "Band gap in r²SCAN itself, by our DFT code in the ground state: 3.13 eV, indirect, from Γ to X."]}, "run_times": {"this_calculation": ["VASP, TASK ground state and band-edge search (2 atoms, 7×7×7 k-mesh): 23 s on 16 vCPUs (AMD EPYC)."]}}